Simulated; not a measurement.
{"formula": "LaAuIn", "space_group": "P-62m", "property": "surface energy and work function", "of": {"face": "(0 0 0 1)", "terminations": ["Au2In3, with La3Au at 2.15 Å beneath it as cut", "La3Au, with Au2In3 at 2.15 Å beneath it as cut"]}, "method": {"name": "r²SCAN on a slab", "program": "dft", "known_error": "In our r²SCAN tests, work functions were 0.2 eV too low on average and up to 0.7 (37 faces of 16 crystals), and five elements' mean surface energies within 21% of measurement; compounds' are untested."}, "notes": ["The surface stress is rough: in our test on one face of a metal, it went from 0.8 to 1.9 N/m with the mesh and the thickness.", "The cut breaks 16.9 La–In (3.43 to 3.55 Å), 11.3 La–Au (3.19 Å) and 5.6 Au–In (2.89 Å) bonds per nm², for the two new faces together.", "The slab's two sides differ, so its energy and stress are their means, and any pair of numbers is in the order of the terminations.", "The slab is bare and stoichiometric. A learned potential (PET-OMat) chose its cut and starting positions, from which r²SCAN relaxed it, with its middle held. A reconstruction may have been missed, and no other thickness was tried.", "The values leave out spin–orbit coupling."], "caution": "The crystal's structure or ground state is in some doubt; see the notes after the results.", "values": {"mean_surface_energy_J_per_m2": 1.18, "work_function_eV": [4.34, 2.78], "mean_tensile_surface_stress_averaged_over_directions_N_per_m": 0.8, "outer_atoms_move_out_from_slab_middle_A": [{"Au": -0.17, "In": 0.09}, {"La": -0.11, "Au": -0.08}]}, "structure": {"cell": {"a": 7.835, "c": 4.305}, "sites": [["La", "3f", 0.4143, 0, 0], ["Au", "1a", 0, 0, 0], ["Au", "2d", "1/3", "2/3", 0.5], ["In", "3g", 0.7546, 0, 0.5]], "relaxed_in": "r²SCAN", "starting_structure": "a measured one from the Crystallography Open Database", "slab": {"atoms": 27, "thickness_A": 12.9, "surface_cell": {"a": 7.83, "b": 7.83, "gamma": 120.0}}}, "ground_state": {"method": "r²SCAN", "program": "dft", "energy_above_hull_meV_per_atom": 0, "magnetic_order": "none"}, "notes_on_the_results": {"notes": ["The remaining notes are on the crystal's structure and ground state.", "Learned potentials relaxed some other structures of this formula and put them higher, and DFT didn't calculate them, so one may still be lower."]}, "run_times": {"this_property": ["The learned potential PET-OMat, first guess at the structure, which DFT may not use (9 atoms): 14 s on 4 vCPUs (AMD EPYC).", "The learned potential PET-OMat, screening and relaxations of candidate slabs, 3 runs (at most 112 atoms): from 24 s (1 face) to 1.9 min (11 faces) on 16 vCPUs (AMD EPYC), summing to 3.0 min.", "r²SCAN relaxation in a fixed cell, 4 runs (cell with vacuum): from 37 s (27 atoms, 25 k-points, 4 steps) to 8.7 min (72 atoms, 15 k-points, 6 steps) on 16 vCPUs (AMD EPYC), summing to 12 min.", "r²SCAN single point, 5 runs: from 33 s (27 atoms, 49 k-points, cell with vacuum) to 8.7 min (72 atoms, 28 k-points, cell with vacuum) on 16 vCPUs (AMD EPYC), summing to 14 min.", "r²SCAN single point, 3 runs (9 atoms): from 47 s (784 k-points) to 2.2 min (1,127 k-points) on 4 vCPUs (AMD EPYC), summing to 5.2 min.", "Together these used 8.1 vCPU-hours.", "These runs were for 4 cuts of its faces together."]}}